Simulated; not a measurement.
{"formula": "KBe2B3O7", "space_group": "C2/c", "property": "Bader charges", "method": {"name": "r²SCAN, with Bader's analysis of the density", "program": "our DFT code", "known_error": "In our tests on over 100 crystals, our DFT code's and VASP's mean charges of an element differed by 0.01 e in the median, and by about 0.3 e at most, in perchlorates, where our DFT code's match a calculation with all the electrons."}, "notes": ["Sites are numbered by element in the order of the structure's list, and are given only where an element's atoms differ by 0.05 e or more.", "A Bader charge is not an oxidation state: in a salt it's usually smaller, and in an alloy it also counts how the atoms share the space.", "Our own script averages the atoms' charges, and gives any maximum of the density on a bond between two like atoms of a non-metal or metalloid to those atoms.", "The remaining notes are on the crystal's structure and ground state.", "The gap in r²SCAN is typically 20 to 30% too narrow, by our tests."], "structure": {"cell": {"a": 10.395, "b": 8.984, "c": 6.531, "beta": 114.71}, "sites": [["K", "4e", 0, 0.1777, 0.25], ["Be", "8f", 0.1545, 0.2097, 0.843], ["B", "4e", 0, 0.5502, 0.25], ["B", "8f", 0.2485, 0.0193, 0.1836], ["O", "4e", 0, 0.7024, 0.25], ["O", "8f", 0.1142, 0.4661, 0.2643], ["O", "8f", 0.1502, 0.0705, 0.6969], ["O", "8f", 0.2211, 0.1658, 0.1174]], "relaxed_in": "r²SCAN", "starting_structure": "a measured one from the Crystallography Open Database"}, "values": {"mean_charges_e": {"K": 0.88, "Be": 1.76, "B": 2.43, "O": -1.67}, "charges_of_unlike_sites_e": {"O1": -1.69, "O2": -1.65, "O3": -1.66, "O4": -1.7}, "mean_basin_volumes_Å3": {"K": 19.0, "Be": 1.4, "B": 1.5, "O": 15.9}}, "ground_state": {"method": "r²SCAN", "program": "our DFT code", "energy_above_hull_meV_per_atom": 8, "magnetic_order": "none"}, "run_times": {"this_property": ["Our DFT code, r²SCAN single point with Bader charges (26 atoms, 147 k-points): 13 s on 16 vCPUs (AMD EPYC)."]}}